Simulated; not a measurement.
{"formula": "YbPd2Si2", "space_group": "I4/mmm", "property": "surface energy and work function", "of": {"face": "(0 0 1)", "terminations": ["half a plane of Si, with Yb at 1.17 Å beneath it as cut", "half a plane of Si, with 2 Pd at 1.31 Å beneath it as cut"]}, "method": {"name": "r²SCAN on a slab", "program": "dft", "known_error": "In our r²SCAN tests on four faces of Fe and Ni, work functions were 0.25 to 1.0 eV too low, and Fe's mean surface energy matched measurement; other magnets' are untested."}, "notes": ["The slab was started in the crystal's magnetic order, and no other was tried at the face.", "Its f electrons can settle in other orbitals than the crystal's, which isn't checked directly. In our tests that moved a metal's surface energy by about 0.1 J/m², and made an oxide's far too high.", "The surface stress is rough: in our test on one face of a metal, it went from 0.8 to 1.9 N/m with the mesh and the thickness.", "The cut leaves half of one plane on each side, and a face that ends in a whole plane can have very different values.", "The cut breaks 23.3 Yb–Pd (3.23 Å), 11.7 Pd–Si (2.45 Å), 11.7 Yb–Si (3.15 Å) and 2.9 Si–Si (2.33 Å) bonds per nm², for the two new faces together.", "The slab's two sides differ, so its energy and stress are their means, and any pair of numbers is in the order of the terminations.", "The slab is bare and stoichiometric. A learned potential (PET-OMat) chose its cut and starting positions, from which r²SCAN relaxed it, with its middle held. A reconstruction may have been missed, and no other thickness was tried.", "The values leave out spin–orbit coupling.", "The remaining notes are on the crystal's structure and ground state.", "r²SCAN binds trivalent Yb too weakly, by about 0.6 eV for each Yb atom beyond its usual error, and divalent YbCl₂ by 0.4, in our tests against measurement. It also puts Yb's filled 4f levels too high, which narrows the gap of a compound of divalent Yb or closes it."], "caution": "The crystal's structure or ground state is in some doubt; see the notes after the results.", "structure": {"cell": {"a": 4.141, "c": 9.893}, "sites": [["Yb", "2a", 0, 0, 0], ["Pd", "4d", 0, 0.5, 0.25], ["Si", "4e", 0, 0, 0.3822]], "relaxed_in": "r²SCAN", "starting_structure": "a calculated one from the Materials Project", "slab": {"atoms": 30, "thickness_A": 14.8, "surface_cell": {"a": 5.86, "b": 5.86, "gamma": 90.0}}}, "values": {"mean_surface_energy_J_per_m2": 1.52, "work_function_eV": [4.21, 4.74], "mean_tensile_surface_stress_averaged_over_directions_N_per_m": 1.0, "outer_atoms_move_out_from_slab_middle_A": [{"Si": -0.12}, {"Si": -0.3}]}, "ground_state": {"method": "r²SCAN", "program": "dft", "energy_above_hull_meV_per_atom": 0, "magnetic_order": "ferromagnetic", "kind_of_order_is_decided_in_this_method": false}, "notes_on_the_results": {"notes": ["Another cut of this face gives 1.57 J/m², as the mean of its two sides.", "Another cut of this face gives 1.64 J/m².", "The remaining notes are on the crystal's structure and ground state.", "The magnetic order is undecided, since the lowest states are too close to rank with confidence. DFT often gives a metal weak moments that the real one lacks, so this one's may not be real."]}, "run_times": {"this_property": ["The learned potential PET-OMat, first guess at the structure, which DFT may not use (5 atoms): 7 s on 4 vCPUs (AMD EPYC).", "The learned potential PET-OMat, screening and relaxations of candidate slabs, 4 runs (at most 96 atoms): from 34 s (1 face) to 3.1 min (12 faces) on 16 vCPUs (AMD EPYC), summing to 5.0 min.", "r²SCAN relaxation in a fixed cell, 6 runs (spin-polarised, cell with vacuum, 5 steps): from 39 s (15 atoms, 81 k-points) to 2.1 min (30 atoms, 49 k-points) on 16 vCPUs (AMD EPYC), summing to 8.6 min.", "r²SCAN single point, 12 runs (spin-polarised): from 10 s (5 atoms, 14×14×14 k-mesh) to 3.1 min (30 atoms, 100 k-points, cell with vacuum) on 16 vCPUs (AMD EPYC), summing to 15 min.", "Together these used 7.6 vCPU-hours.", "These runs were for 6 cuts of its faces together."]}}